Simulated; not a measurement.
{"formula": "Cs2NaNbOF5", "space_group": "I4mm", "property": "refractive index and optical absorption", "method": {"name": "r²SCAN by independent particles, moved to HSE06's gap, without excitons, local fields, phonons or spin–orbit coupling", "program": "dft", "known_error": "We have no test on magnets, and in our tests on 54 other crystals with direct gaps over 1.2 eV, it missed the refractive index measured below the gap by 3% on average."}, "notes": ["In a magnet one shift for all transitions is crude, and those within an ion's own shell, which colour many such crystals, are missing.", "The onsets share the error of HSE06's gap. In our one test on a magnet of a 4d or 5d metal HSE06's gap was about 2 eV wider than the measured one, and in 44 magnetic insulators of 3d metals it missed by 0.7 eV on average.", "The remaining notes are on the crystal's structure and ground state.", "r²SCAN can choose the wrong magnetic order, or give one to a crystal that really has none."], "caution": "Some of these results are doubtful; see the notes after them.", "values": {"refractive_index_at_long_wavelengths": 1.59, "electronic_permittivity": 2.52, "refractive_index_at_589_nm": 1.6, "refractive_index_at_589_nm_by_polarisation": {"across c": 1.57, "along c": 1.67}, "birefringence_at_long_wavelengths": 0.097, "birefringence_at_589_nm": 0.104, "abbe_number": 64, "onset_of_direct_absorption_at_1_per_μm_eV": 3.7, "onset_above_band_gap_eV": 0.46, "onset_of_direct_absorption_at_10_per_μm_eV": 7.54, "direct_absorption_at_589_nm_per_μm": 0, "efficiency_of_an_ideal_solar_cell_0.5_μm_thick_by_direct_absorption_percent": 0.3}, "structure": {"cell": {"a": 6.323, "c": 8.754}, "sites": [["Cs", "4b", 0, 0.5, 0], ["Na", "2a", 0, 0, 0.247], ["Nb", "2a", 0, 0, 0.7674], ["O", "2a", 0, 0, 0.9704], ["F", "2a", 0, 0, 0.5226], ["F", "8c", 0.2326, 0.2326, 0.7436]], "relaxed_in": "r²SCAN", "starting_structure": "a calculated one from the Open Quantum Materials Database"}, "ground_state": {"method": "r²SCAN", "program": "dft", "energy_above_hull_meV_per_atom": 10, "magnetic_order": "antiferromagnetic", "kind_of_order_is_decided_in_this_method": false}, "notes_on_the_results": {"notes": ["Every transition is moved up by 1.46 eV, which makes the least direct gap 3.25 eV, as in HSE06. That is also its band gap, to within 0.02 eV.", "The transition across r²SCAN's least direct gap is forbidden or nearly so: its Kane energy 2|p|²/m is under 0.01 eV. No transition at that point up to 3.0 eV higher has a mean Kane energy of 1 eV.", "Direct absorption that is under 1 per μm, but can still matter in a thick piece, begins at the least direct gap of 3.25 eV.", "Some polarisation reaches 1 per μm at 3.69 eV, but from 3.78 to 6.08 eV none does, and only at 7.57 eV do they all. By axis, it is first reached at 3.69 eV across c and 7.48 eV along c. In between, the strongest absorption falls back to 0.00 per μm, at 4.02 eV.", "Up to 10 eV, the mean ε₂, smoothed by 0.1 eV, has peaks of 2.1 at 7.7 eV, 1.7 at 8.2 eV and 1.7 at 9.4 eV.", "A weaker band lies below the main absorption, and the onset at 1 per μm may be either's.", "The remaining notes are on the crystal's structure and ground state.", "The magnetic order is undecided, since the lowest states are too close to rank with confidence.", "The gap depends on the order: in r²SCAN and on the same k-points, another state, with a net moment of 1.0 μB per formula unit, has a gap that is 0.08 eV narrower.", "Without a U, the gap in r²SCAN of a compound with moments on an open d shell can be several times too narrow."]}, "run_times": {"this_property": ["HSE06 single point (20 atoms, 32 k-points, spin-polarised): 65 s on 16 vCPUs (Intel Xeon).", "r²SCAN single point with independent-particle optics (20 atoms, 108 k-points, 161 bands, k·p interpolation between the k-points, spin-polarised): 64 s on 16 vCPUs (Intel Xeon).", "r²SCAN single point with independent-particle optics (20 atoms, 108 k-points, 1 k-point for the optics, 41 empty bands, spin-polarised): 34 s on 16 vCPUs (Intel Xeon).", "Together these used 43 vCPU-minutes."]}}